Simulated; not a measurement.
{"formula": "BaSrZn2Si2", "space_group": "P-3m1", "property": "relaxed structure and formation energy", "method": {"name": "r²SCAN", "program": "dft", "known_error": "On alloys and other crystals with few anions or none in our tests, it missed measured formation enthalpies by 0.05 eV per atom and volumes by 1.5% on average. Its competing phases and elements may have used one too. Put on one zero, their energies agreed within 0.13 meV per atom in nine of ten, but about one magnetic run in fifty ended in another state."}, "notes": ["A learned potential took the relaxation's first steps, and DFT finished it. No distortion of lower symmetry was looked for, except any that an order of spins or orbitals brings, so the crystal may be unstable against one.", "The hull is built from a list of measured and predicted phases of these elements, in the same method. Most of those were relaxed by a learned potential and then loosely by DFT, which in a few left the potential's cell as it was.", "The states at the Fermi level are averaged over about 0.1 eV.", "Our list of phases has no other structure of this formula, so none was compared."], "values": {"formation_energy_eV_per_atom": -0.493, "energy_above_hull_meV_per_atom": 0, "cohesive_energy_eV_per_atom": 3.18, "band_gap_eV": 0.0, "states_at_fermi_level_per_eV_per_atom": 0.21, "unenhanced_sommerfeld_coefficient_mJ_per_K2_per_mol_of_atoms": 0.5, "density_g_per_cm3": 4.5, "volume_Å3_per_atom": 25.32, "magnetic_order": "none", "dimensions_of_bonding": 3, "is_polar": false, "nearest_neighbours_Å": {"Zn–Si": 2.49, "Sr–Zn": 3.35, "Ba–Si": 3.5}, "neighbours": {"Ba": "6 Si at 3.50 Å, 6 Zn at 3.52 Å and 6 Ba at 4.31 Å", "Sr": "6 Zn at 3.35 Å and 6 Si at 3.36 Å", "Zn": "3 Si at 2.49 Å, 3 Sr at 3.35 Å and 3 Ba at 3.52 Å", "Si": "3 Zn at 2.49 Å, 3 Sr at 3.36 Å and 3 Ba at 3.50 Å"}, "lowest_mixture_of_other_formulas": [{"formula": "BaZnSi", "space_group": "P6_3/mmc", "share_of_atoms": 0.5, "formation_energy_eV_per_atom": -0.468, "structure_is_from": "the Materials Project"}, {"formula": "SrZnSi", "space_group": "P6_3/mmc", "share_of_atoms": 0.5, "formation_energy_eV_per_atom": -0.519, "structure_is_from": "the Materials Project"}], "energy_above_that_mixture_meV_per_atom": 0}, "structure": {"cell": {"a": 4.313, "c": 9.431}, "sites": [["Ba", "1a", 0, 0, 0], ["Sr", "1b", 0, 0, 0.5], ["Zn", "2d", "1/3", "2/3", 0.2631], ["Si", "2d", "1/3", "2/3", 0.7392]], "relaxed_in": "r²SCAN", "before_relaxation": {"source": "a calculated one from the Open Quantum Materials Database", "space_group": "P-3m1", "cell": {"a": 4.344, "c": 9.36}, "sites": [["Ba", "1a", 0, 0, 0], ["Sr", "1b", 0, 0, 0.5], ["Zn", "2d", "1/3", "2/3", 0.263], ["Si", "2d", "1/3", "2/3", 0.7383]]}}, "notes_on_the_results": {"notes": ["The formation energy is relative to bcc Ba, fcc Sr (ferromagnetic in r²SCAN, unlike the real metal; the moments lower that metal by about 8 meV per Sr atom), hcp Zn and diamond Si.", "The relaxed crystal is itself among the listed phases, one from OQMD.", "No lower state came from starting with parallel spins.", "Its electrons could fill whole bands, but these overlap the next by at least 0.74 eV."]}, "run_times": {"relaxation_and_ground_state": ["The learned potential PET-MAD, first guess at the structure, which DFT may not use (6 atoms): 16 s on 4 vCPUs (AMD EPYC).", "r²SCAN single point, 5 runs (6 atoms): from 9 s (243 k-points, light settings) to 15 s (81 k-points, spin-polarised) on 4 vCPUs (AMD EPYC), summing to 57 s.", "r²SCAN relaxation (6 atoms, 300 k-points, 5 steps): 16 s on 4 vCPUs (AMD EPYC).", "r²SCAN single point with band energies (6 atoms, 405 k-points, bands at 191 k-points): 23 s on 4 vCPUs (AMD EPYC).", "Together these used 7.5 vCPU-minutes."]}}